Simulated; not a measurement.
{"formula": "TiPdCd", "space_group": "P4/nmm", "property": "relaxed structure and formation energy", "method": {"name": "r²SCAN", "program": "dft", "known_error": "On alloys and other crystals with few anions or none in our tests, it missed measured formation enthalpies by 0.05 eV per atom and volumes by 1.5% on average. Its competing phases and elements may have used any of our builds. Put on one zero, their energies agreed within 0.13 meV per atom in nine of ten, but about one magnetic run in fifty ended in another state."}, "notes": ["A learned potential took the relaxation's first steps, and DFT finished it. No distortion of lower symmetry was looked for, except any that an order of spins or orbitals brings, so the crystal may be unstable against one.", "The hull is built from a list of measured and predicted phases of these elements, in the same method. Most of those were relaxed by a learned potential and then loosely by DFT, which in a few left the potential's cell as it was.", "In our tests the cohesive energies of 22 transition metals missed by 0.4 eV per atom on average, and a compound carries its elements' errors in proportion.", "The states at the Fermi level are averaged over about 0.1 eV.", "The formation energy is relative to ω-Ti (lower in r²SCAN than its usual form), fcc Pd (ferromagnetic in r²SCAN, unlike the real metal; the moments lower that metal by about 10 meV per Pd atom) and hcp Cd.", "Our list of phases has no other structure of this formula, so none was compared."], "values": {"formation_energy_eV_per_atom": -0.422, "energy_above_hull_meV_per_atom": 0, "cohesive_energy_eV_per_atom": 3.71, "band_gap_eV": 0.0, "states_at_fermi_level_per_eV_per_atom": 0.62, "unenhanced_sommerfeld_coefficient_mJ_per_K2_per_mol_of_atoms": 1.46, "density_g_per_cm3": 8.57, "volume_Å3_per_atom": 17.23, "magnetic_order": "none", "dimensions_of_bonding": 3, "is_polar": false, "nearest_neighbours_Å": {"Ti–Pd": 2.66, "Pd–Cd": 2.88}, "neighbours": {"Ti": "5 Pd (4 at 2.66 and 1 at 3.20 Å), 8 Ti (4 at 2.80 and 4 at 3.12 Å) and 1 Cd at 3.33 Å", "Pd": "5 Ti (4 at 2.66 and 1 at 3.20 Å), 4 Cd at 2.88 Å and 4 Pd at 3.12 Å", "Cd": "4 Pd at 2.88 Å, 8 Cd (4 at 3.12 and 4 at 3.13 Å) and 1 Ti at 3.33 Å"}, "lowest_mixture_of_other_formulas": [{"formula": "Ti2Pd", "space_group": "I4/mmm", "share_of_atoms": 0.381, "formation_energy_eV_per_atom": -0.453, "structure_is_from": "the Materials Project"}, {"formula": "TiPd2Cd", "space_group": "P4/mmm", "share_of_atoms": 0.319, "formation_energy_eV_per_atom": -0.531, "structure_is_from": "Alexandria"}, {"formula": "Pd8Cd43", "space_group": "R3m", "share_of_atoms": 0.301, "formation_energy_eV_per_atom": -0.197, "structure_is_from": "the Materials Project"}], "energy_above_that_mixture_meV_per_atom": -21}, "structure": {"origin_choice": 2, "cell": {"a": 3.125, "c": 10.59}, "sites": [["Ti", "2c", 0.25, 0.25, 0.0814], ["Pd", "2c", 0.25, 0.25, 0.7789], ["Cd", "2c", 0.25, 0.25, 0.3956]], "relaxed_in": "r²SCAN", "before_relaxation": {"source": "a calculated one from the Alexandria database", "space_group": "P4/nmm", "origin_choice": 2, "cell": {"a": 3.094, "c": 11.095}, "sites": [["Ti", "2c", 0.25, 0.25, 0.0785], ["Pd", "2c", 0.25, 0.25, 0.7818], ["Cd", "2c", 0.25, 0.25, 0.3928]]}}, "notes_on_the_results": {"notes": ["The relaxed crystal is itself among the listed phases, one from Alexandria.", "No lower state came from starting with parallel or opposed spins."]}, "run_times": {"relaxation_and_ground_state": ["The learned potential PET-MAD, first guess at the structure, which DFT may not use (6 atoms): 8 s on 4 vCPUs (Intel Xeon).", "r²SCAN single point, 10 runs: from 8 s (6 atoms, 100 k-points, spin-polarised) to 43 s (12 atoms, 192 k-points, spin-polarised, light settings) on 4 vCPUs (Intel Xeon), summing to 2.8 min.", "r²SCAN single point (12 atoms, 192 k-points, spin-polarised, light settings): 18 s on 16 vCPUs (Intel Xeon).", "r²SCAN relaxation (6 atoms, 392 k-points, 7 steps): 18 s on 4 vCPUs (Intel Xeon).", "r²SCAN single point with band energies (6 atoms, 486 k-points, bands at 207 k-points): 25 s on 4 vCPUs (Intel Xeon).", "Together these used 19 vCPU-minutes."]}}